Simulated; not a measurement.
{"formula": "GeSiO4", "space_group": "P3_121", "property": "point defect", "of": {"defect": "Sb on Ge's site"}, "method": {"name": "r²SCAN supercell at one k-point, searched from several starting structures in PBEsol, corrected for its size, and set against HSE06's band edges", "program": "VASP 6.6.1, with our DFT code for the band edges and the permittivity, and pydefect 0.10.1 for the correction", "known_error": "Twenty donors' levels were 0.15 eV from measured ones on average, but the seven deeper than 0.1 eV were 0.4 off and the worst 1.4; formation energies were 0.5 eV off for Schottky and Frenkel pairs, nearly all in halides, and a like calculation of neutral oxygen vacancies was 0.8 eV off."}, "notes": ["Charges from +1 to −1 were calculated, in a supercell of 72 atoms whose images lie 9.9 Å apart. There, at one mean-value k-point, away from Γ, VASP relaxed ten defect structures with PBEsol, and then, with r²SCAN, the best at each charge that the defect held. A relaxation stops, often at its first step in the second functional, once it is predicted to gain under 4 meV more in the first or 8 meV in the second, and that gain is counted. One that runs out of steps may have up to 50 meV left. The size correction (after Kumagai and Oba) uses a static permittivity of 5.1 to 5.3 by axis.", "Only the nearest neighbours are listed, so longer bonds may be left out.", "The remaining notes are on the crystal's structure and ground state.", "The gap in r²SCAN is typically 20 to 30% too narrow, by our tests."], "caution": "Some of these results are doubtful; see the notes after them.", "structure": {"cell": {"a": 4.95, "c": 11.063}, "sites": [["Ge", "3a", 0.4577, 0, "1/3"], ["Si", "3b", 0.4588, 0, "5/6"], ["O", "6c", 0.1063, 0.7015, 0.2791], ["O", "6c", 0.1254, 0.7195, 0.7867]], "relaxed_in": "r²SCAN", "starting_structure": "an ordered model of a disordered alloy, made by putting other elements into a structure from the Materials Project or the Crystallography Open Database and relaxing it with the learned potential PET-OMat"}, "values": {"stable_charges": null, "transition_levels": null}, "ground_state": {"method": "r²SCAN", "program": "our DFT code", "energy_above_hull_meV_per_atom": 41, "magnetic_order": "none"}, "notes_on_the_results": {"notes": ["The band edges are HSE06's, by our DFT code, 6.5 eV apart. Aligned by the mean electrostatic potential, HSE06's valence-band top lies 0.86 eV below r²SCAN's, and its conduction-band bottom 0.36 eV above r²SCAN's, whose gap is 5.28 eV with the supercell's settings. Unless it is said below, a deep level stays put while those edges move, so its depth changes by that edge's shift.", "The defect's levels aren't settled, since at a charge of −1 the whole cell rearranged. Started from the same rearrangement, the perfect supercell gains nothing that matters in PBEsol, so the rearrangement is the defect's own, and reaches too far for this cell.", "The study goes on without counting those runs of the defect, so none of the numbers below is settled. As the Fermi level rises through the gap, the defect's charge goes from +1 to 0, then −1. (+1/0) lies 3.67 eV above the valence-band top and 2.83 eV below the conduction-band bottom. (0/−1) lies 3.92 eV above the valence-band top and 2.59 eV below the conduction-band bottom. A missing state could only deepen the donor level.", "At a charge of +1, it has 4 O at 1.87 Å, where Ge had 4 O at 1.74 Å. At a charge of 0, with one unpaired electron and 83% of the atoms' spin on one Sb and two O, it has 4 O at 1.93 to 1.99 Å, where Ge had 4 O at 1.74 Å, and lies 0.3 Å off the site. At a charge of −1, it has 4 O at 1.97 to 2.35 Å, where Ge had 4 O at 1.74 Å, and lies 0.6 Å off the site, and one O atom has moved 1.3 Å away from the defect's site.", "Formation energy, not settled: 1.41 eV with the Fermi level in mid-gap (−1.84 eV at the valence-band top and −0.75 eV at the conduction-band bottom), under the conditions of growth that favour the defect most, with chemical potentials, counted from the elements at 0 K, of −2.30 eV for Sb and −3.25 eV for Ge, in equilibrium with solid SiO₂ from the Materials Project and solid SbO₂ from the Materials Project. Where the energy is below zero, the defect would form until it had moved the Fermi level. These energies put the crystal 41 meV per atom above its competing phases of other formulas, so it is taken as level with them, which narrows the chemical potentials' range or fixes them.", "At a charge of 0 the defect can capture a hole from the valence-band top, which frees 3.67 eV. Its luminescence isn't settled, since its levels aren't, so these numbers are only for information. The atoms then move, by 5.0 amu^½ Å in mass-weighted distance, and give 1.80 eV to phonons, so the emission peaks at 1.88 eV. Of that relaxation, 0.36 eV is the correction for the cell's size, mostly for the ions' polarisation beyond it. The motion and its forces are only those within the cell. By the forces that set off that motion, the phonons' mean energy is 62 meV, and so the Huang–Rhys factor is 29. That makes the band 0.78 eV wide at half its height in the cold, and 0.86 eV at 300 K. The two states' parabolas cross 0.49 eV up, which is the classical barrier to capture without light. Any error in HSE06's gap passes into these energies.", "At a charge of −1 at least one starting structure didn't settle, or rearranged the whole cell, and is left out.", "These further numbers aren't settled. Another state at a charge of −1 isn't counted, since the whole cell rearranged. If it is counted, then by r²SCAN's own states, at +1, 0 and −1, (+1/−1) lies 2.96 eV below the conduction-band bottom."]}, "run_times": {"this_property": ["Our DFT code, r²SCAN single point (18 atoms, 50 k-points): 7 s on 4 vCPUs (AMD EPYC).", "Our DFT code, HSE06 single point with band energies (18 atoms, 36 k-points, bands at 1 k-point): 31 s on 16 vCPUs (AMD EPYC).", "Our DFT code, r²SCAN single point with band energies (18 atoms, 108 k-points, bands at 4 k-points): 14 s on 4 vCPUs (AMD EPYC).", "Our DFT code, r²SCAN DFPT Γ-point phonons, permittivity and Born charges with their ground state (18 atoms, 50 k-points, 50-point k-mesh for the density and further k-points of its own for the field's response): 34 s on 16 vCPUs (AMD EPYC).", "pydefect, finite-size charge corrections, 12 runs: 2 to 3 s each on 4 vCPUs (AMD EPYC), summing to 25 s.", "Its runs, timed or not, include those on the perfect crystal, and any on an element, but not those behind its hull of competing phases."]}}